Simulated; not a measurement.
{"property": "capture of carriers at a defect's level", "host": "SiGe, ordered as zinc blende (the real alloy is random)", "formula": "SiGe", "space_group": "F-43m", "defect": "P on a site of Si next to an interstitial F", "symbol": "P_Si–F_i", "level": "(+2/+1)", "series": ["Capture at the levels of P_Si–F_i in SiGe, ordered as zinc blende (the real alloy is random)", "Capture at the (+2/+1) level of P_Si in SiGe, ordered as zinc blende (the real alloy is random), alone and with a neighbouring defect", "Capture at the (+2/+1) level of F_i in SiGe, ordered as zinc blende (the real alloy is random), alone and with a neighbouring defect"], "method": "Every value is calculated by DFT, and not measured, in our plane-wave PAW DFT code. Each is under its method's name: the screened hybrid HSE06; DD-r²SCAN, which is r²SCAN with a share of 1/ε∞ = 0.081 of unscreened exact exchange; the middle-range hybrid HISS; or plain r²SCAN, whose gap is too narrow. The cell has 216 sites, on r²SCAN's lattice, with a shifted 2×2×2 k-mesh and smooth cutoffs centred on 510 eV (HSE06 and HISS) and 570 eV (DD-r²SCAN and r²SCAN). The defect's runs and the band edges take large frozen cores for Ge. Each charge's start came from a search of many sites, shapes and spins in r²SCAN and HSE06, on an earlier build. HSE06 relaxed those starts. To find two states that a downhill path joins, one charge's structure is then given the other charge and relaxed. Each method relaxed both states at those spins, and followed each along the line through the minima, with closed shells kept unpolarised. Lower electronic states were searched for at both minima's structures, and not at the other points. The points take a looser SCF tolerance than the default, which moved a test's energy by under 0.2 meV. Where the carrier leaves its orbital on the defect, the difference of the two curves is extended as a straight line. Levels have Kumagai and Oba's correction (Phys. Rev. B 89, 195205), and count from that method's own band edges. Cross-sections follow Alkauskas, Yan and Van de Walle (Phys. Rev. B 90, 075202), on each method's anharmonic curves. All take HSE06's electron–phonon coupling with the bands within 26 meV of the edge, uncorrected for the cell's charge, and a point charge's Sommerfeld factor at HSE06's harmonic mean mass. That analysis is by our own code. There is no spin–orbit coupling, dispersion term, vibrational entropy or narrowing of the gap by vibrations.", "lab_check": {"result": "This kind missed most of the marks that were set before it was compared with measurements. Only its levels passed. The figures are HSE06's, mostly for Si, Ge and GaN, and no gate oxide or silicon nitride was checked.", "levels": "Passed in HSE06 and DD-r²SCAN, and missed in the other two. 55 of 57 were found, and missed by 0.13 eV on average (10% of the gap), and by up to 0.67. DD-r²SCAN's missed by 0.13, HISS's by 0.18 and r²SCAN's by 0.28. Differences within a host missed by 0.14 eV, which is 90% of their mean size, though those over 0.2 eV had the right sign in 93% of pairs. The only three in oxides (Ga₂O₃ and ZnO) were all about 0.4 eV too shallow (34 to 71% of their depth). HSE06's gaps of GaN and AlN are 8% too narrow, and the other hybrids' 5 to 16% too wide. Oxides' gaps may be further off.", "relaxation_energies": "Missed. 20 were too large by 0.17 eV on average (53% of the measured mean), as an offset and not a factor, and the other hybrids' were larger still. In GaN about 0.07 eV of that comes from how the measured ones are defined. Changes within a host were good to 28%, and those over 0.1 eV had the right sign in 96% of pairs. Ten phonon energies were 37% too low, largely as they leave out the ions beyond the cell.", "light": "Missed. All 16 energies were too low, by 0.45 eV on average (17%; DD-r²SCAN's missed by 12% and HISS's by 11%) and by up to 1.3 in ZnO, though changes over 0.2 eV within a host all had the right sign. Ten widths in GaN were within 11% on average, but their order was unreliable.", "cross_sections": "Missed badly. 30 of 44 got a value. The 16 that release under three times their relaxation energy were off by a median factor of 10, and by up to 10⁵. The other 14 were off by a median factor of about 6,000, and by up to 10¹⁰ or more, nearly all too low, as were all 7 at attractive centres.", "barriers": "Missed. The cross-sections' own had a value for only 11, which missed by 0.02 eV on average, or as much as their size. Of the 16 classical barriers on the curves, 8 were under 0.1 eV, and the rest were 0.12 to 2.3 eV. So a high barrier or a small cross-section here doesn't show that the real capture is slow."}, "known_error": "A random sample, of 69 levels of 25 defects, was repeated in HSE06 in a cell about twice as large, at one k-point. In gaps over 2 eV the levels moved by 0.3% of the gap on average, the relaxation energies by 1.5% of their mean and the barriers by 5% of theirs. In narrower gaps those were 1.3%, 7% and 27%, the last mostly in a few cases. Cross-sections typically moved under twofold, but at worst by over 10⁵ (in Ge). By the later, fuller set of those repeats, about one in nine distances between the minima, and one in seven Huang–Rhys factors, moved by 10% or more. Searching 26 crossings in all coordinates changed their barriers by about 20% of their mean, and lowered 5 by over 0.1 eV. In a small cell, VASP's HSE06 repeated 172 sums of the two relaxation energies to 0.3% of their mean in the wider gaps, and to 0.5% in the narrower. In one more it ended in another electronic state, and was 55% higher. A barrier that rests on an extended curve is rough. Searching 61 defects again, with three times the random moves, found a lower state at 7 of their 183 stable charges (4%).", "definitions": "Q is the mass-weighted distance along the straight line from the higher charge's minimum (x = 0) to the lower's (x = 1). A charge's relaxation energy is its energy at the other's structure above its own minimum. Its phonon energy is from the cell's curvature along Q about that minimum, and its Huang–Rhys factor counts the phonons in its relaxation. A barrier on the curves is the least classical energy at which the two states meet, with the carrier at its band's edge. Tunnelling or a crossing off the line can make a real activation energy far lower, and a repulsive centre's field adds to it. Marcus's is (released − λ)²/4λ, for the mean relaxation energy λ, where the two are within twofold. A capture is inverted if it releases more than the final charge's relaxation energy. Light's energies are vertical ones, between the level and that band's edge. They're given where they lie in the gap and both charges keep the carrier on the defect, and don't show that it glows. A width is at half height, for a Gaussian. It takes one vibration along the line for all those in the cell, and so is narrower than they would give wherever soft and stiff ones both take part. A cross-section is for direct capture by many phonons alone, into one final structure, and is the coefficient over √(3kT/m), with the density-of-states mass. It leaves out capture through excited or hydrogen-like states, other vibrations, Auger capture and light, so a real one can be far larger. The carrier is taken to be in its band, though many oxides trap holes by themselves. A host's atom between the sites, with an empty site beside it, has sometimes just swung aside by about 1 Å, with its bonds whole. A small v is a vacancy.", "notes_with_values_in_HSE06_unless_they_name_another_method": ["Some of these results are doubtful; see the notes after them."], "band_gap_eV": {"HSE06": 1.09, "DD-r²SCAN": 1.1, "HISS": 1.35, "r²SCAN": 0.77}, "level_above_valence_band_eV": {"HSE06": 0.33, "DD-r²SCAN": 0.28, "HISS": 0.54, "r²SCAN": 0.1}, "distance_between_the_minima_u½Å": {"HSE06": 3.29, "DD-r²SCAN": 3.19, "HISS": 3.17, "r²SCAN": 3.14}, "longest_move_of_an_atom_Å": {"HSE06": 0.34, "DD-r²SCAN": 0.33, "HISS": 0.34, "r²SCAN": 0.33}, "states": [{"charge": 2, "net_spin_μB": 0, "structure_in_HSE06": "One P lies on a 4-fold site of Si, with 4 Ge at 2.36 to 2.43 Å and 1 F at 2.99 Å. One F lies between the sites, with 1 Si at 1.70 Å and 1 Ge at 1.95 Å. Those two atoms are 2.99 Å apart. Of the host's other atoms, these have drawn apart: Ge–Si from 2.40 to 3.61 Å.", "relaxation_energy_eV": {"HSE06": 0.36, "DD-r²SCAN": 0.35, "HISS": 0.41, "r²SCAN": 0.32}, "phonon_energy_meV": {"HSE06": 19, "DD-r²SCAN": 19, "HISS": 21, "r²SCAN": 18}, "Huang_Rhys_factor": {"HSE06": 19.0, "DD-r²SCAN": 18.0, "HISS": 19.0, "r²SCAN": 17.0}}, {"charge": 1, "net_spin_μB": 1, "structure_in_HSE06": "One Ge lies between the sites, with 1 F at 2.22 Å, 1 P at 2.37 Å and 2 Si at 2.38 Å. One P lies on a 4-fold site of Si, with 4 Ge at 2.37 to 2.40 Å and 1 F at 3.01 Å. One F lies between the sites, with 1 Si at 1.64 Å. A 4-fold site of Ge is empty, 1.04 Å from the Ge, 2.54 Å from the P and 1.19 Å from the F.", "relaxation_energy_eV": {"HSE06": 0.29, "DD-r²SCAN": 0.28, "HISS": 0.32, "r²SCAN": 0.25}, "phonon_energy_meV": {"HSE06": 15, "DD-r²SCAN": 16, "HISS": 17, "r²SCAN": 15}, "Huang_Rhys_factor": {"HSE06": 19.0, "DD-r²SCAN": 18.0, "HISS": 19.0, "r²SCAN": 16.0}}], "electron_capture": {"reaction": "P_Si–F_i(+2) + e⁻ → P_Si–F_i(+1)", "centre": "attractive", "energy_released_eV": {"HSE06": 0.76, "DD-r²SCAN": 0.82, "HISS": 0.81, "r²SCAN": 0.67}, "barrier_rests_on_an_extended_curve_in": "HSE06, DD-r²SCAN, HISS and r²SCAN", "barrier_on_the_curves_eV": {"HSE06": 0.44, "DD-r²SCAN": 0.62, "HISS": 0.45, "r²SCAN": 0.42}, "Marcus's_barrier_eV": {"HSE06": 0.15, "DD-r²SCAN": 0.2, "HISS": 0.14, "r²SCAN": 0.14}, "emitted_light_eV": {"HSE06": 0.47, "DD-r²SCAN": 0.55, "HISS": 0.49, "r²SCAN": 0.43}, "its_width_at_0_K_eV": {"HSE06": 0.13, "DD-r²SCAN": 0.13, "HISS": 0.15, "r²SCAN": 0.12}, "absorbed_light_that_frees_the_carrier_eV": {"HISS": 1.22}, "doubts_on_the_cross_section": "An attractive centre often captures much faster through its hydrogen-like states.", "direct_multiphonon_cross_section_at_300_K_cm²": {"HSE06": 8.5e-18, "DD-r²SCAN": 2.6e-19, "HISS": 9.6e-18, "r²SCAN": 1.4e-17}, "its_range_among_the_hybrids_in_decades": 1.6, "in_HSE06": {"coupling_eV_per_u½Å": 0.021, "coupling_taken_at": "P_Si–F_i(+1)", "Sommerfeld_factor_at_300_K": 13.0, "coefficient_at_300_K_cm³_per_s": 1.7e-10, "cross_section_cm²": {"150 K": 2e-19, "450 K": 8.3e-17}, "its_activation_energy_near_300_K_eV": 0.15}}, "hole_capture": {"reaction": "P_Si–F_i(+1) + h⁺ → P_Si–F_i(+2)", "centre": "repulsive", "energy_released_eV": {"HSE06": 0.33, "DD-r²SCAN": 0.28, "HISS": 0.54, "r²SCAN": 0.1}, "barrier_on_the_curves_eV": {"HSE06": 0.0, "DD-r²SCAN": 0.0, "HISS": 0.01, "r²SCAN": 0.04}, "Marcus's_barrier_eV": {"HSE06": 0.0, "DD-r²SCAN": 0.0, "HISS": 0.02, "r²SCAN": 0.03}, "emitted_light_eV": {"HISS": 0.14}, "absorbed_light_that_frees_the_carrier_eV": {"HSE06": 0.62, "DD-r²SCAN": 0.55, "HISS": 0.86, "r²SCAN": 0.34}, "direct_multiphonon_cross_section_at_300_K_cm²": {"HSE06": 3.9e-16, "DD-r²SCAN": 2.8e-16, "HISS": 3.5e-16, "r²SCAN": 4.5e-17}, "its_range_among_the_hybrids_in_decades": 0.1, "in_HSE06": {"coupling_eV_per_u½Å": 0.0082, "coupling_taken_at": "P_Si–F_i(+2)", "Sommerfeld_factor_at_300_K": 0.082, "coefficient_at_300_K_cm³_per_s": 6.8e-09, "cross_section_cm²": {"150 K": 2.9e-16, "450 K": 4.1e-16}, "its_activation_energy_near_300_K_eV": 0.01}}, "agreement_between_methods": {"the_level_lies": {"in the gap's lower half": "HSE06, DD-r²SCAN, HISS and r²SCAN"}, "the_lower_barrier_on_the_curves_is": {"the hole's": "HSE06, DD-r²SCAN, HISS and r²SCAN"}, "the_electron's_capture_is": {"inverted": "HSE06, DD-r²SCAN, HISS and r²SCAN"}, "the_hole's_capture_is": {"not inverted": "HSE06, DD-r²SCAN and r²SCAN", "inverted": "HISS"}, "range_of_λ_among_the_hybrids_as_percent_of_its_mean": 14}, "atoms_in_HSE06": {"orbital_that_takes_the_carrier": "By Löwdin's projections at x = 0.5 and one k-point, which can make like atoms differ, it has 38% on Ge1 (mostly p) and 6% on P1 (mostly p), and 9% on the half of the atoms that is furthest from the defect.", "bonds_and_near_distances_that_change_most_Å_from_+2_to_+1": ["Ge1–F1 1.953 → 2.222", "Si1–F1 1.704 → 1.643", "Ge4–P1 2.433 → 2.403", "Ge3–P1 2.433 → 2.404", "Ge1–P1 2.359 → 2.375", "Ge7–Si2 2.416 → 2.402"], "columns": "atom | place at x = 0, in Å from the defect's middle | move to x = 1, in Å | moments at x = 0 and 1, in μB", "nearest_atoms": ["F1 | -0.20 1.05 1.05 | -0.11 0.01 0.00 | 0.00 0.02", "P1 | 0.20 -1.05 -1.05 | 0.06 0.01 0.01 | 0.00 0.07", "Si1 | 0.55 2.13 2.13 | -0.06 -0.06 -0.06 | 0.00 0.01", "Ge1 | -1.56 0.06 0.06 | -0.19 -0.20 -0.20 | 0.00 0.31", "Ge2 | -1.20 -2.41 -2.42 | 0.04 0.03 0.03 | 0.00 0.03", "Ge3 | 1.61 0.47 -2.33 | 0.03 -0.01 0.00 | 0.00 0.02", "Ge4 | 1.61 -2.32 0.47 | 0.03 0.00 -0.01 | 0.00 0.02", "Ge5 | 1.73 0.49 3.36 | -0.02 0.00 -0.03 | 0.00 0.00", "Ge6 | 1.73 3.36 0.48 | -0.02 -0.03 0.00 | 0.00 0.00", "Si2 | -2.64 -1.06 1.87 | 0.00 0.03 0.01 | 0.00 0.07", "Si3 | -2.64 1.87 -1.06 | 0.00 0.01 0.03 | 0.00 0.07", "Ge7 | -3.93 0.47 3.21 | 0.00 0.00 0.01 | 0.00 0.02"]}, "curves_in_HSE06": {"columns": "x | Q in u½Å | the cell's energy in eV above its own minimum, of P_Si–F_i(+2) | of P_Si–F_i(+1). Brackets mark a point that the curve leaves out, as one charge's electrons are changing their state there or before it, and a dash one that wasn't obtained.", "points": ["-1.74 | -5.72 | 2.659 | –", "-1.38 | -4.55 | 1.454 | –", "-1.00 | -3.29 | 0.656 | –", "-0.58 | -1.91 | 0.189 | (0.705)", "0.00 | 0.00 | 0.000 | 0.286", "0.25 | 0.82 | 0.027 | 0.163", "0.50 | 1.65 | 0.101 | 0.074", "0.75 | 2.47 | 0.215 | 0.019", "1.00 | 3.29 | 0.362 | 0.000", "1.69 | 5.56 | 0.907 | 0.152", "2.36 | 7.76 | (1.522) | 0.605", "3.06 | 10.07 | (2.206) | 1.373", "3.88 | 12.78 | – | 2.571"]}, "host_crystal": {"primitive_cell_Å": ["2.7734 -2.7734 0.0000", "-2.7734 0.0000 -2.7734", "2.7734 2.7734 0.0000"], "supercell_matrix": [[3, 6, 3], [3, 0, 3], [3, 0, -3]], "nearest_image_Å": 16.6, "means_over_directions_in_HSE06": {"optical_permittivity": 12.37, "static_permittivity": 12.4}, "masses_of_one_band_and_valley_in_HSE06": {"electron": {"density_of_states": 0.33, "harmonic_mean": 0.26}, "hole": {"density_of_states": 0.46, "harmonic_mean": 0.16}}}, "notes_on_the_results": {"notes_with_values_in_HSE06_unless_they_name_another_method": ["The search for starts, in HSE06 or r²SCAN, met a state a little under its own lowest P_Si–F_i(+2), at this charge or another, in which the host had rearranged further or another defect had formed. That state wasn't taken as a start.", "P_Si–F_i(+1) is never the lowest charge (a negative U), by at least 0.26 eV: +2 and 0 are equal at 0.07 eV from the valence band's edge.", "In the search for starts this pair at +2 lay above its separated parts at every Fermi level, so there it isn't bound, and would last only while they can't move."]}, "run_times": ["HSE06 relaxation and search for lower electronic states in our DFT code, 3 runs (217 atoms): 51 to 77 s each on one H100.", "HSE06 in our DFT code: both charges' relaxations, the points of both curves, and the searches for lower electronic states (217 atoms): 576 s on one H100.", "HSE06 relaxation of the perfect supercell, and band edges in the primitive cell, in our DFT code (216 atoms): 23 s on one H200.", "HSE06 electron–phonon couplings with the band edges in our DFT code (217 atoms): 620 s on one H100.", "DD-r²SCAN in our DFT code: both charges' relaxations, the points of both curves, and the searches for lower electronic states (217 atoms): 1,101 s on one H100.", "DD-r²SCAN relaxation of the perfect supercell, and band edges in the primitive cell, in our DFT code (216 atoms): 24 s on one H200.", "HISS in our DFT code: both charges' relaxations, the points of both curves, and the searches for lower electronic states (217 atoms): 569 s on one H100.", "HISS relaxation of the perfect supercell, and band edges in the primitive cell, in our DFT code (216 atoms): 33 s on one H100.", "r²SCAN in our DFT code: both charges' relaxations, the points of both curves, and the searches for lower electronic states (217 atoms): 6,214 s on 32 vCPUs (Intel Xeon 6975P-C).", "r²SCAN relaxation of the perfect supercell, and band edges in the primitive cell, in our DFT code (216 atoms): 63 s on 32 vCPUs (AMD EPYC)."]}